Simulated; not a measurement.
{"formula": "YCu9In2", "space_group": "R-3m", "property": "Bader charges", "method": {"name": "r²SCAN, with Bader's analysis of the density", "program": "our DFT code", "known_error": "In our tests on over 100 crystals, our DFT code's and VASP's mean charges of an element differed by 0.01 e in the median, and by about 0.3 e at most, in perchlorates, where our DFT code's match a calculation with all the electrons."}, "notes": ["Sites are numbered by element in the order of the structure's list, and are given only where an element's atoms differ by 0.05 e or more.", "A Bader charge is not an oxidation state: in a salt it's usually smaller, and in an alloy it also counts how the atoms share the space.", "Our own script averages the atoms' charges, and gives any maximum of the density on a bond between two like atoms of a non-metal or metalloid to those atoms.", "Electrons between the atoms, as in an electride, count as an atom's unless the density has a maximum there."], "caution": "The crystal's structure or ground state is in some doubt; see the notes after the results.", "values": {"mean_charges_e": {"Y": 1.74, "Cu": -0.26, "In": 0.3}, "charges_of_unlike_sites_e": {"Cu1": -0.19, "Cu2": -0.35, "Cu3": -0.24}, "mean_basin_volumes_Å3": {"Y": 14.8, "Cu": 13.5, "In": 18.6}}, "structure": {"cell": {"a": 5.002, "c": 24.034}, "sites": [["Y", "3a", 0, 0, 0], ["Cu", "3b", 0, 0, 0.5], ["Cu", "6c", 0, 0, 0.3337], ["Cu", "18h", 0.1651, 0.8349, 0.2494], ["In", "6c", 0, 0, 0.1408]], "relaxed_in": "r²SCAN", "starting_structure": "a calculated one from the Alexandria database"}, "ground_state": {"method": "r²SCAN", "program": "our DFT code", "energy_above_hull_meV_per_atom": 16, "magnetic_order": "none"}, "notes_on_the_results": {"notes": ["The remaining notes are on the crystal's structure and ground state.", "Another structure of this formula, one built by analogy with a form of GdCu₉In₂, in space group P4/mbm, lies 10 meV per atom below the crystal."]}, "run_times": {"this_property": ["Our DFT code, r²SCAN single point with Bader charges (12 atoms, 500 k-points): 37 s on 4 vCPUs (AMD EPYC)."]}}